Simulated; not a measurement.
{"formula": "BaRh2Cu", "space_group": "R3m", "property": "relaxed structure and formation energy", "method": {"name": "r²SCAN", "program": "dft", "known_error": "On alloys and other crystals with few anions or none in our tests, it missed measured formation enthalpies by 0.05 eV per atom and volumes by 1.5% on average. Its competing phases and elements may have used any of our builds. Put on one zero, their energies agreed within 0.13 meV per atom in nine of ten, but about one magnetic run in fifty ended in another state."}, "notes": ["A learned potential took the relaxation's first steps, and DFT finished it. No distortion of lower symmetry was looked for, except any that an order of spins or orbitals brings, so the crystal may be unstable against one.", "In our tests the cohesive energies of 22 transition metals missed by 0.4 eV per atom on average, and a compound carries its elements' errors in proportion.", "The states at the Fermi level are averaged over about 0.1 eV.", "A label such as Rh1 counts that element's sites, in the structure's order.", "The formation energy is relative to bcc Ba, fcc Rh and fcc Cu.", "Our list of phases has no other structure of this formula, so none was compared.", "The calculation leaves out spin–orbit coupling, which is strong on Rh, and can change or remove the moments, and with them the order and any gap.", "r²SCAN can give a metal moments that are too large, or that the real one lacks, and can choose the wrong order."], "caution": "Some of these results are doubtful; see the notes after them.", "values": {"formation_energy_eV_per_atom": -0.148, "energy_above_hull_meV_per_atom": 0, "cohesive_energy_eV_per_atom": 4.35, "band_gap_eV": 0.0, "states_at_fermi_level_per_eV_per_atom": 0.83, "unenhanced_sommerfeld_coefficient_mJ_per_K2_per_mol_of_atoms": 1.97, "density_g_per_cm3": 7.49, "volume_Å3_per_atom": 22.55, "magnetic_order": "antiferromagnetic", "kind_of_order_is_decided_in_this_method": false, "net_moment_μB_per_formula_unit": 0.0, "dimensions_of_bonding": 3, "is_polar": true, "nearest_neighbours_Å": {"Rh–Rh": 2.52, "Rh–Cu": 2.56, "Ba–Rh": 3.02}, "neighbours": {"Ba": "10 Rh (1 at 3.02 and 9 at 3.52 to 3.82 Å) and 4 Cu (1 at 3.04 and 3 at 3.51 Å)", "Rh1": "3 Rh at 2.52 Å, 3 Cu at 2.58 Å and 4 Ba (1 at 3.02 and 3 at 3.52 Å)", "Rh2": "3 Rh at 2.52 Å, 3 Cu at 2.56 Å and 6 Ba (3 at 3.62 and 3 at 3.82 Å)", "Cu": "6 Rh (3 at 2.56 and 3 at 2.58 Å) and 4 Ba (1 at 3.04 and 3 at 3.51 Å)"}, "lowest_mixture_of_other_formulas": [{"formula": "BaRh2", "space_group": "P4_332", "share_of_atoms": 0.75, "formation_energy_eV_per_atom": -0.195, "structure_is_from": "our own calculations"}, {"formula": "Cu", "share_of_atoms": 0.25}], "energy_above_that_mixture_meV_per_atom": -1}, "structure": {"cell": {"a": 4.359, "c": 16.445}, "sites": [["Ba", "3a", 0, 0, 0], ["Rh", "3a", 0, 0, 0.1839], ["Rh", "3a", 0, 0, 0.5084], ["Cu", "3a", 0, 0, 0.815]], "relaxed_in": "r²SCAN", "before_relaxation": {"source": "a calculated one from the Alexandria database", "space_group": "R3m", "cell": {"a": 4.41, "c": 16.583}, "sites": [["Ba", "3a", 0, 0, 0], ["Rh", "3a", 0, 0, 0.1856], ["Rh", "3a", 0, 0, 0.5094], ["Cu", "3a", 0, 0, 0.8146]]}}, "notes_on_the_results": {"notes": ["The hull is built from a list of measured and predicted phases of these elements, in the same method. Most of those were relaxed by a learned potential and then loosely by DFT, which in a few left the potential's cell as it was. Where a further search of such a phase's structure and magnetic order ended lower and lowers the hull, that result counts.", "The relaxed crystal is itself among the listed phases, one from Alexandria.", "The magnetic order is undecided, since the lowest states are too close to rank with confidence."]}, "run_times": {"relaxation_and_ground_state": ["The learned potential PET-MAD, first guess at the structure, which DFT may not use (4 atoms): 10 s on 4 vCPUs (Intel Xeon).", "r²SCAN single point, 5 runs: from 7 s (4 atoms, 320 k-points, light settings) to 22 s (8 atoms, 256 k-points, spin-polarised, light settings) on 4 vCPUs (AMD EPYC), summing to 66 s.", "r²SCAN single point (8 atoms, 1,352 k-points, spin-polarised): 24 s on 16 vCPUs (AMD EPYC).", "r²SCAN relaxation (4 atoms, 500 k-points, spin-polarised, 6 steps): 33 s on 4 vCPUs (AMD EPYC).", "r²SCAN relaxation, 3 runs (spin-polarised): from 44 s (4 atoms, 2,560 k-points, 5 steps) to 87 s (8 atoms, 1,352 k-points, 4 steps) on 16 vCPUs (AMD EPYC), summing to 2.9 min.", "r²SCAN single point, 4 runs (spin-polarised, light settings): from 23 s (4 atoms, 320 k-points) to 5.3 min (8 atoms, 160 k-points) on 4 vCPUs (AMD EPYC), summing to 7.7 min.", "r²SCAN single point, 4 runs (spin-polarised, light settings): from 25 s (8 atoms, 256 k-points) to 1.9 min (16 atoms, 128 k-points) on 16 vCPUs (AMD EPYC), summing to 4.2 min.", "r²SCAN single point with band energies (8 atoms, 1,352 k-points, bands at 144 k-points, spin-polarised): 60 s on 16 vCPUs (AMD EPYC).", "Together these used 2.9 vCPU-hours."]}}